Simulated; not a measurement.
{"formula": "LiNb6Cl19", "space_group": "Pmma", "property": "effective masses", "method": {"name": "r²SCAN+rVV10 without spin–orbit coupling or phonons, as the bare bands' conductivity masses, averaged over each edge's carriers at 300 K", "program": "The DFT code and BoltzTraP2 26.3.1"}, "notes": ["The layers lie in the ab plane.", "A carrier's mass is the harmonic mean over directions.", "The distance to the next band is the least at one k-point, among the states within 0.1 eV of the edge.", "A density-of-states mass gives the effective density of states at 300 K, and can lie under the conductivity mass where a band isn't parabolic.", "Coordinates of k are in the reciprocal axes of the conventional cell."], "caution": "Some of these results are doubtful; see the notes after them.", "structure": {"cell": {"a": 28.051, "b": 6.772, "c": 6.411}, "sites": [["Li", "2a", 0, 0, 0], ["Nb", "4j", 0.1893, 0.5, 0.2832], ["Nb", "8l", 0.1057, 0.2879, 0.1561], ["Cl", "2f", 0.25, 0.5, 0.5806], ["Cl", "4i", 0.0557, 0, 0.3099], ["Cl", "4i", 0.1534, 0, 0.0119], ["Cl", "4j", 0.0505, 0.5, 0.3373], ["Cl", "4j", 0.1547, 0.5, 0.9345], ["Cl", "4k", 0.25, 0.2619, 0.1356], ["Cl", "8l", 0.0552, 0.2539, 0.8573], ["Cl", "8l", 0.1507, 0.2456, 0.4795]], "relaxed_in": "r²SCAN+rVV10", "starting_structure": "a measured one from the Crystallography Open Database"}, "values": {"electron_mass_mₑ": 11, "electron_masses_by_direction_mₑ": {"along c": 8.7, "along a": 10, "along b": 15}, "electron_mass_within_layers_mₑ": 12, "electron_density_of_states_mass_mₑ": 7.1, "effective_density_of_conduction_states_at_300_K_per_cm3": 4.7e+20, "conduction_bottom_at": "zone-boundary point k = (0, 0.5, 0)", "distance_to_the_next_conduction_band_eV": 0.0, "hole_mass_mₑ": 5.2, "hole_masses_by_direction_mₑ": {"along a": 3.0, "along c": 5.2, "along b": 17}, "hole_mass_within_layers_mₑ": 5.2, "hole_density_of_states_mass_mₑ": 4.6, "effective_density_of_valence_states_at_300_K_per_cm3": 2.5e+20, "valence_top_at": "zone-boundary point k = (0, 0.5, 0)", "distance_to_the_next_valence_band_eV": 0.0}, "ground_state": {"method": "r²SCAN+rVV10", "program": "dft", "energy_above_hull_meV_per_atom": 0, "magnetic_order": "none"}, "notes_on_the_results": {"notes": ["The gap of these bands, 0.95 eV, is well under HSE06's with spin–orbit coupling, 1.69, so their edges may be other states than the real ones, or have other shapes.", "The remaining notes are on the crystal's structure and ground state.", "At its size, the gap in r²SCAN+rVV10 is typically 20 to 40% too narrow, by our tests, and can be under half the real one."], "on_the_method": {"known_error": "We have no test on bands as narrow as its electrons' and holes', whose masses depend strongly on the functional, and whose real carriers often hop as small polarons."}}, "run_times": {"this_property": ["r²SCAN+rVV10 single point with band energies, 5 runs (52 atoms, 24 k-points): from 29 s (bands at 18 k-points) to 2.9 min (bands at 320 k-points) on 16 vCPUs (AMD EPYC), summing to 8.5 min.", "BoltzTraP2, band interpolation and Boltzmann transport (52 atoms, 12 bands, 178 irreducible k-points): 3 s on 4 vCPUs (AMD EPYC).", "Together these used 2.3 vCPU-hours."]}}